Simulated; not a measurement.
{"formula": "In2RuI8", "space_group": "C2/m", "property": "electric field gradients and quadrupole couplings", "method": {"name": "r²SCAN+rVV10", "program": "dft", "known_error": "In our tests on 74 crystals, 83 quadrupole couplings of various elements lay typically 10% from the measured ones, and within 25% four times in five, though small ones can be far off."}, "notes": ["The gradients are for atoms at rest. Vzz is the tensor's principal value of largest size. A coupling is the size of eQVzz/h, for the isotope's tabulated quadrupole moment Q (Stone, IAEA, INDC(NDS)-0833, 2021). A site's number counts its element's sites in the structure's order.", "Spin–orbit coupling is left out, which can move the gradients at and beside In and I. In our tests it moved some heavy elements' by next to nothing, and Bi's in Bi₂Se₃ by over half.", "The remaining notes are on the crystal's structure and ground state.", "The gap of a halide in r²SCAN+rVV10 is typically 25 to 35% too narrow, by our tests."], "caution": "Some of these results are doubtful; see the notes after them.", "structure": {"cell": {"a": 14.9, "b": 8.087, "c": 7.114, "beta": 90.18}, "sites": [["In", "4i", 0.1561, 0, 0.5561], ["Ru", "2a", 0, 0, 0], ["I", "4i", 0.1631, 0, 0.1681], ["I", "4i", 0.3311, 0, 0.6616], ["I", "8j", 0.0616, 0.2367, 0.7652]], "relaxed_in": "r²SCAN+rVV10", "starting_structure": "a calculated one from the Alexandria database"}, "values": {"sites": {"In": {"Vzz_1e21_V_per_m2": 8.77, "asymmetry": 0.26, "isotope": "115In", "quadrupole_coupling_size_MHz": 164, "highest_NQR_line_MHz": 27.1}, "Ru": {"Vzz_1e21_V_per_m2": -2.62, "asymmetry": 0.57, "isotope": "101Ru", "quadrupole_coupling_size_MHz": 29.2, "highest_NQR_line_MHz": 8.29}, "I1": {"Vzz_1e21_V_per_m2": -56.3, "asymmetry": 0.9, "Vzz_axis": "along b", "isotope": "127I", "quadrupole_coupling_size_MHz": 937, "highest_NQR_line_MHz": 252}, "I2": {"Vzz_1e21_V_per_m2": 58.3, "asymmetry": 0.03, "Vzz_axis": "towards a neighbouring In", "isotope": "127I", "quadrupole_coupling_size_MHz": 969, "highest_NQR_line_MHz": 291}, "I3": {"Vzz_1e21_V_per_m2": -51.6, "asymmetry": 0.56, "Vzz_axis": "at 90° to its shortest bond (to Ru)", "isotope": "127I", "quadrupole_coupling_size_MHz": 859, "highest_NQR_line_MHz": 244}}}, "ground_state": {"method": "r²SCAN+rVV10", "program": "dft", "energy_above_hull_meV_per_atom": 48, "magnetic_order": "none"}, "notes_on_the_results": {"notes": ["By Löwdin's projections, I1's p orbital along the axis of Vzz holds 1.93 electrons, and the two across it 1.57 each on average; I2's p orbital along the axis of Vzz holds 1.49 electrons, and the two across it 1.90 each on average; I3's p orbital along the axis of Vzz holds 1.93 electrons, and the two across it 1.59 each on average. These counts move charge from anions to cations, so they compare only between sites with like neighbours, and to about 0.03 electron. In our tests such counts followed large changes of a gradient, but not always those of about 10%.", "Where the asymmetry is near 1, Vzz's sign and axis say little.", "The remaining notes are on the crystal's structure and ground state.", "The crystal's relaxation moved far from the starting structure."]}, "run_times": {"this_property": ["r²SCAN+rVV10 single point with electric field gradients (11 atoms, 90 k-points): 17 s on 16 vCPUs (Intel Xeon).", "r²SCAN+rVV10 single point (11 atoms, 90 k-points): 25 s on 16 vCPUs (Intel Xeon).", "Together these used 11 vCPU-minutes."]}}